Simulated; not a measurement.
{"formula": "Li2AgPtCl8", "space_group": "P-1", "property": "Bader charges", "method": {"name": "r²SCAN, with Bader's analysis of the density", "program": "our DFT code", "known_error": "In our tests on over 100 crystals, our DFT code's and VASP's mean charges of an element differed by 0.01 e in the median, and by about 0.3 e at most, in perchlorates, where our DFT code's match a calculation with all the electrons."}, "notes": ["Sites are numbered by element in the order of the structure's list, and are given only where an element's atoms differ by 0.05 e or more.", "A Bader charge is not an oxidation state: in a salt it's usually smaller, and in an alloy it also counts how the atoms share the space.", "Our own script averages the atoms' charges, and gives any maximum of the density on a bond between two like atoms of a non-metal or metalloid to those atoms.", "The values leave out spin–orbit coupling.", "The remaining notes are on the crystal's structure and ground state.", "r²SCAN can choose the wrong magnetic order, or give one to a crystal that really has none."], "caution": "The crystal's structure or ground state is in some doubt; see the notes after the results.", "values": {"mean_charges_e": {"Li": 0.92, "Ag": 0.84, "Pt": 1.1, "Cl": -0.47}, "charges_of_unlike_sites_e": {"Cl1": -0.33, "Cl2": -0.45, "Cl3": -0.49, "Cl4": -0.61}, "mean_basin_volumes_Å3": {"Li": 3.9, "Ag": 17.9, "Pt": 14.3, "Cl": 29.9}}, "structure": {"cell": {"a": 6.066, "b": 6.326, "c": 7.669, "alpha": 83.43, "beta": 81.71, "gamma": 77.76}, "sites": [["Li", "2i", 0.4326, 0.4456, 0.2537], ["Ag", "1a", 0, 0, 0], ["Pt", "1b", 0, 0, 0.5], ["Cl", "2i", 0.1802, 0.1373, 0.6969], ["Cl", "2i", 0.2256, 0.1449, 0.2632], ["Cl", "2i", 0.2707, 0.6752, 0.5105], ["Cl", "2i", 0.2936, 0.6759, 0.9988]], "relaxed_in": "r²SCAN", "starting_structure": "a calculated one from the Alexandria database"}, "ground_state": {"method": "r²SCAN", "program": "our DFT code", "energy_above_hull_meV_per_atom": 56, "magnetic_order": "antiferromagnetic"}, "notes_on_the_results": {"notes": ["The remaining notes are on the crystal's structure and ground state.", "Against the structure on which the magnetic orders were first compared, the lowest one's relaxation shifts atoms by up to 0.06 Å.", "In r²SCAN, a gap as narrow as this crystal's is often half the real one, or less."]}, "run_times": {"this_property": ["Our DFT code, r²SCAN single point with Bader charges (24 atoms, 160 k-points, spin-polarised): 2.3 min on 16 vCPUs (Intel Xeon)."]}}